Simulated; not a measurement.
{"film": "amorphous Ga₂O₃", "defect": "an oxygen vacancy", "method": "Plane-wave PAW DFT in VASP 6.6.1, with the potentials In_d, Ga_d_GW, Zn, O and H, at 450 eV, in a periodic amorphous cell of about 72 metal atoms, made self-consistent at the one k-point (¼, ¼, ¼). Each run begins with a rough one in PBEsol, which in a charged cell gives a BRMIX warning, as it starts from neutral atoms. Every run is a single point at a structure that r²SCAN relaxed in our DFT code, in a cell that a learned potential had quenched. A defect's structure is a minimum from a search about one site. It needn't be the lowest there, nor its charge the stable one. The cell has one defect for about 100 O, and a uniform background cancels any charge. Its O are matched to the perfect film's by the least movement, which also names any vacant site, and a distance from the defect is from the nearest of that site and its H. r²SCAN and LAK are meta-GGAs, and HSE06 is a screened hybrid. A quadrupole coupling, as NMR sees it, is C_Q = eQV_zz/h, where V_zz is the largest principal value in size of the electric field gradient at the nucleus, with the atoms at rest and no spin. η is that tensor's asymmetry, from 0 to 1, and near 1 the sign of C_Q means little. Q is 2.85783 for ²H, −25.58 for ¹⁷O, 772 for ¹¹⁵In, 107 for ⁷¹Ga and 122 for ⁶⁷Zn, in mb (Pyykkö, Mol. Phys. 116, 1328, 2018), the last good to 8%. The cores are frozen, so their polarisation is left out. The atoms described are any H, any hydroxyl's O, the nearest metal to any H on metal and, where electrons are trapped, the nearby metal or pair of metals whose spheres gain most s electrons in r²SCAN. Beside an H, those must also match the metals that hold the electrons in our DFT code. If that leaves no O or no metal, the most changed one is added, which is that within 4 Å whose 1s level the defect moves most, up or down. In, Ga and Zn count as bonded to O within 2.65, 2.35 and 2.5 Å, and to H within 2.45, 2.2 and 2.25, and H to O within 1.3.", "film's_making": "The film is modelled by 8 cubic, periodic and stoichiometric cells of 180 atoms, with no surface and no hydrogen of their own. A learned potential cooled each from a melt, at 10 K/ps from 1,900 to 700 K, at no pressure. r²SCAN relaxed the cells to zero pressure, though a cube keeps a shear stress of about 1 GPa, and aged them: it put a vacancy (neutral, and +2) or a proton at each O, or a hydride beside each metal atom, relaxed, undid that and relaxed again, and kept any form that was over 0.04 eV lower with no O–O or metal–metal bond. A wider search can still find lower ones. A sputtered or ALD film isn't made so, and its structure may differ.", "known_errors": "Against PySCF's r²SCAN with all electrons in 11 small molecules, the gradients at In, Ga and Zn were on average 10 to 12% too small with the usual potentials, and 2 to 4% with semicore ones, which free the next s and p shells. With either they were about 4% too small at O, and 3% too large at H. In four cells of amorphous InGaZnO₄, semicore potentials raised In's by 10%, Ga's by 9% and Zn's by 4%. No value here is corrected for that. In five defects' cells with the usual potentials, a cutoff of 600 eV or four k-points moved an element's in r²SCAN by under 1% on average. No larger cell was tried, and no second code has repeated a film.", "lab_check": "Against seven measured couplings of Zn, Ga and O in crystalline oxides and hydroxides, r²SCAN's median miss was 20%, which misses our bar of 15%, LAK's 20% and HSE06's 18%. r²SCAN's were 20 to 26% too small at three Ga, 43% at the one Zn, and up to 17% too large at three O. With semicore potentials, which we tried afterwards, its median miss was 18%. We found none at In or H, or in a film.", "series": "Quadrupole couplings: oxygen vacancies in amorphous Ga₂O₃", "cell": {"name": "cell 8, site 121", "atoms_with_no_defect": "Ga72 O108", "side_Å": 12.96, "film's_density_g/cm³": 5.26}, "charge": "+2", "metals_about_the_vacant_site_in_the_perfect_film": "Ga4", "atoms_within_4_Å_of_the_defect_or_described_below,_by_their_numbers_in_this_cell,_xyz_in_Å": "the vacant site: 0.00 0.00 0.00; O 97: -1.94 0.69 0.18; Ga 30: -1.21 0.84 -1.49; Ga 47: 1.52 1.52 0.17; Ga 34: 1.35 -1.79 0.49; O 78: -0.02 2.19 -0.73; O 89: 2.21 -0.18 0.71; O 153: 0.58 1.32 1.99; Ga 45: -1.20 1.21 1.79; O 80: -0.26 -2.46 1.05; O 176: 1.19 -2.04 -1.38; O 154: -1.57 -0.96 -2.14; O 133: 2.51 1.33 -1.51; O 107: -0.04 1.10 -3.09; Ga 33: -0.44 -2.43 -2.29; O 86: -2.40 0.02 2.49; Ga 8: -3.67 0.09 0.71; O 87: 0.92 -1.76 3.34; O 117: 2.17 3.07 1.06; Ga 40: 1.76 1.52 -3.19; O 123: -2.57 1.61 -2.56", "nuclei": [{"nucleus": "¹⁷O of atom 78", "is": "the most changed O within 4 Å", "neighbours_(and_how_many_O_each_metal_has)": "Ga at 1.85 Å (4 O), Ga at 1.91 Å (5 O), Ga at 1.96 Å (5 O)", "from_the_defect_Å": 2.31, "in_the_perfect_film": "Ga at 1.78 Å (4 O), Ga at 1.97 Å (6 O), Ga at 2.00 Å (6 O)", "moved_from_there_Å": 0.18, "in_the_perfect_film_in_r²SCAN": {"C_Q_MHz": 4.93, "η": 0.93}, "C_Q_MHz": {"r²SCAN": 6.36, "LAK": 6.04, "HSE06": 6.5}, "η": {"r²SCAN": 0.73, "LAK": 0.76, "HSE06": 0.72}}, {"nucleus": "⁷¹Ga of atom 47", "is": "the most changed metal within 4 Å", "neighbours": "O at 1.89, 1.91, 1.91, 1.96 and 2.05 Å; nearest metal Ga at 2.86 Å", "from_the_defect_Å": 2.16, "in_the_perfect_film": "O at 1.95, 1.97, 1.98, 1.99, 2.00 and 2.09 Å; nearest metal Ga at 2.87 Å", "moved_from_there_Å": 0.18, "in_the_perfect_film_in_r²SCAN": {"C_Q_MHz": -7.2, "η": 0.87}, "C_Q_MHz": {"r²SCAN": 15.0, "LAK": 14.9, "HSE06": 15.2}, "η": {"r²SCAN": 0.49, "LAK": 0.51, "HSE06": 0.51}}], "other_atoms_within_4_Å": {"columns": "the atom (and its neighbours), its distance from the defect in Å, C_Q in MHz in the perfect film in r²SCAN, the same here in r²SCAN, LAK and HSE06, and η here in r²SCAN", "rows": ["O 97 (Ga3) 2.07 2.39 4.82 4.38 5.07 0.30", "Ga 30 (5 O, was 6 O) 2.10 -7.7 18.0 18.0 18.5 0.86", "Ga 34 (4 O, was 5 O) 2.29 -18.8 -22.9 -22.9 -23.8 0.41", "O 89 (Ga3) 2.33 6.13 7.61 7.28 7.72 0.41", "O 153 (Ga3) 2.46 -5.49 5.66 5.36 5.75 0.87", "Ga 45 (4 O, was 5 O) 2.47 -26.2 -22.3 -22.3 -23.3 0.07", "O 80 (Ga3) 2.69 5.70 4.75 4.40 4.91 0.79", "O 176 (Ga3) 2.74 5.91 5.53 5.10 5.78 0.05", "O 154 (Ga3) 2.82 4.91 5.53 5.22 5.71 0.18", "O 133 (Ga3) 3.22 5.47 5.58 5.08 5.83 0.46", "O 107 (Ga3) 3.28 -5.24 5.36 5.05 5.52 0.96", "Ga 33 (4 O) 3.36 9.8 12.8 12.9 13.1 0.65", "O 86 (Ga3) 3.46 5.59 5.93 5.53 6.12 0.24", "Ga 8 (5 O) 3.74 22.6 16.2 16.2 16.7 0.57", "O 87 (Ga3) 3.89 4.29 4.48 4.18 4.63 0.49", "O 117 (Ga4) 3.90 2.94 3.55 3.38 3.65 0.72", "Ga 40 (4 O) 3.95 12.3 8.6 8.7 9.1 0.58", "O 123 (Ga3) 3.97 4.68 4.70 4.45 4.81 0.39"]}, "run_times": ["r²SCAN ground state, with core levels and field gradients, in VASP, 2 runs (179 to 180 atoms): 736 to 831 s each on 16 vCPUs (AMD EPYC).", "LAK ground state, with core levels and field gradients, in VASP (179 atoms): 642 s on 16 vCPUs (AMD EPYC).", "HSE06 ground state, with core levels and field gradients, in VASP (179 atoms): 2,088 s on 16 vCPUs (AMD EPYC)."]}